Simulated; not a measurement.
{"formula": "Ba2SeS", "space_group": "R-3m", "property": "Seebeck coefficient against doping and temperature", "of": {"carriers": "holes"}, "method": {"name": "Boltzmann equation at a constant relaxation time, on r²SCAN's bands with spin–orbit coupling and without rVV10", "program": "The DFT code and BoltzTraP2 26.3.1", "known_error": "In our only tests with gaps over 1 eV in r²SCAN, on three oxides and TiCoSb, whose gaps reach 2.2 eV, it fell short of all 14 measured coefficients, typically by a third."}, "notes": ["BoltzTraP2 interpolated the bands from 219 k-points that symmetry leaves distinct, and misses further points near the edges by about 1 meV.", "Each mass is that of one parabolic band with as many holes and the same conductivity or Seebeck coefficient.", "The values without an axis are for grains of all orientations side by side.", "While one sign of carrier conducts, the coefficient depends on how the relaxation time changes with energy, and not on its length. The second set of values has scattering in proportion to the density of states, which in doped crystals missed measurements by more, nearly always falling short, and sometimes had the wrong sign.", "Doping only moves the Fermi level in the static crystal's bands, which is crude at 10²¹ per cm³. Phonon drag and polarons are left out, and whether the crystal can be so doped or so heated isn't calculated.", "The remaining notes are on the crystal's structure and ground state.", "The gap in r²SCAN+rVV10 is typically 20 to 30% too narrow, by our tests."], "values": {"net_doping_per_cm3": [1e+18, 1e+19, 1e+20, 1e+21], "seebeck_coefficient_microvolt_per_K": {"300 K": [548, 354, 185, 98], "600 K": [699, 502, 312, 156], "900 K": [772, 573, 378, 196]}, "seebeck_coefficient_with_scattering_by_density_of_states_microvolt_per_K": {"300 K": [434, 245, 96, 19], "600 K": [571, 374, 189, 59], "900 K": [654, 456, 263, 101]}, "seebeck_coefficient_by_axis_microvolt_per_K": {"a": {"300 K": [545, 351, 184, 99], "600 K": [699, 502, 313, 157], "900 K": [773, 575, 380, 198]}, "c": {"300 K": [556, 361, 187, 96], "600 K": [698, 501, 310, 151], "900 K": [767, 569, 373, 191]}}, "conductivity_over_relaxation_time_1e18_per_ohm_m_s": {"300 K": [0.03, 0.3, 2.9, 24], "600 K": [0.025, 0.25, 2.5, 22], "900 K": [0.021, 0.21, 2.0, 19]}, "conductivity_over_relaxation_time_by_axis_1e18_per_ohm_m_s": {"a": {"300 K": [0.031, 0.31, 2.9, 25], "600 K": [0.026, 0.26, 2.5, 22], "900 K": [0.021, 0.21, 2.1, 19]}, "c": {"300 K": [0.027, 0.27, 2.7, 23], "600 K": [0.024, 0.24, 2.3, 20], "900 K": [0.019, 0.19, 1.9, 17]}}, "fermi_level_below_the_valence_band_top_eV": {"300 K": [-0.09, -0.02, 0.05, 0.17], "600 K": [-0.26, -0.14, -0.01, 0.14], "900 K": [-0.47, -0.29, -0.11, 0.1]}, "conductivity_mass_in_electron_masses": {"300 K": [0.94, 0.94, 0.99, 1.2], "600 K": [1.1, 1.1, 1.1, 1.3], "900 K": [1.4, 1.4, 1.4, 1.5]}, "seebeck_mass_in_electron_masses": {"300 K": [1.5, 1.6, 1.8, 3.5], "600 K": [2.5, 2.5, 2.6, 3.2], "900 K": [2.9, 2.9, 2.9, 3.1]}, "highest_power_factor_over_relaxation_time_1e10_W_per_m_K2_s": {"300 K": 23, "600 K": 53, "900 K": 71}, "doping_at_that_power_factor_per_cm3": {"300 K": 1e+21, "600 K": 1e+21, "900 K": 1e+21}, "seebeck_coefficient_at_that_power_factor_microvolt_per_K": {"300 K": 98, "600 K": 156, "900 K": 196}, "with_a_coefficient_of_at_least_100_microvolt_per_K": {"highest_power_factor_over_relaxation_time_1e10_W_per_m_K2_s": {"300 K": 23}, "doping_at_that_power_factor_per_cm3": {"300 K": 9e+20}, "seebeck_coefficient_at_that_power_factor_microvolt_per_K": {"300 K": 101}}, "gap_of_these_bands_eV": 2.31}, "structure": {"cell": {"a": 4.595, "c": 22.526}, "sites": [["Ba", "6c", 0, 0, 0.2473], ["Se", "3a", 0, 0, 0], ["S", "3b", 0, 0, 0.5]], "relaxed_in": "r²SCAN+rVV10", "starting_structure": "a calculated one from the Alexandria database"}, "ground_state": {"method": "r²SCAN+rVV10", "program": "dft", "energy_above_hull_meV_per_atom": 4, "magnetic_order": "none"}, "notes_on_the_results": {"notes": ["The bands have a gap of 2.31 eV, against a gap of 2.41 eV without spin–orbit coupling.", "Within 0.3 eV of their top, the valence bands have maxima at Γ (one valley), at Γ (one valley, 0.04 eV lower) and at the zone-boundary point k = (0, 0.5, 1) (3 valleys, 0.16 eV lower). Here k is in the reciprocal axes of the conventional cell. Valleys with a barrier of under 15 meV between them count as one.", "The highest power factor is sought among the dopings of 10¹⁷ to 10²¹ per cm³ that give the coefficient the carriers' own sign, and leave the Fermi level within 0.5 eV of the gap. At 300, 600 and 900 K it is still rising at one of those limits. At 300 K its coefficient is under 100 μV/K in size, so the carriers' own conduction of heat would leave a poor thermoelectric."]}, "run_times": {"this_property": ["r²SCAN single point, 2 runs (4 atoms): 4 s (64 k-points) and 5 s (256 k-points) on 4 vCPUs (AMD EPYC).", "r²SCAN single point with band energies, 2 runs (4 atoms, 64 k-points): 5 s (bands at 9 k-points) and 6 s (bands at 48 k-points) on 4 vCPUs (AMD EPYC).", "r²SCAN+SOC single point with band energies (4 atoms, 64 k-points, bands at 35 k-points): 12 s on 4 vCPUs (AMD EPYC).", "r²SCAN+SOC single point with band energies, 2 runs (4 atoms, 64 k-points, bands at 108 k-points): 9 to 10 s each on 16 vCPUs (AMD EPYC).", "BoltzTraP2, band interpolation and Boltzmann transport (4 atoms, 6 bands, 219 irreducible k-points): 6 s on 4 vCPUs (AMD EPYC).", "BoltzTraP2, band interpolation and search for valleys (4 atoms, 6 bands, 219 irreducible k-points): 4 s on 4 vCPUs (AMD EPYC).", "Together these used 7.9 vCPU-minutes."]}}